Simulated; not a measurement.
{"material": "amorphous W₆₈Co₁₂Si₁₂Zr₈", "nominal_atomic_percent": {"Co": 12.0, "Si": 12.0, "W": 68.0, "Zr": 8.0}, "how_its_cells_were_made": "The learned potential PET-OMat-S 1.0 cooled 6 melts of about 100 atoms (starting temperature 3100 to 3600 K) at 34 to 40 K/ps, with its pressure corrected to DFT's, to 45% of their starting temperature, and then to 300 K in a few ps. VASP, in r²SCAN at one k-point, with collinear spin from a ferromagnetic start, then relaxed each glass's atoms and volume at 0 K. So fast a quench leaves more disorder than a real glass has, and the composition may really crystallise or unmix.", "cell": "Number 5 of 6. One cell's values scatter about the glass's.", "atoms_in_the_cell": {"Co": 12, "Si": 12, "W": 68, "Zr": 8}, "structure": {"method": "A learned potential's quench, relaxed in r²SCAN by VASP.", "cubic_cell_side_angstrom": 11.615, "positions_angstrom": {"Co": [[10.06, 6.68, 6.22], [8.25, 0.62, 8.51], [10.66, 9.15, 7.03], [0.19, 7.98, 11.03], [0.6, 1.37, 11.48], [8.69, 1.99, 1.34], [2.37, 6.76, 7.27], [3.17, 5.0, 4.01], [4.28, 6.14, 10.7], [0.14, 3.05, 9.67], [1.65, 3.5, 0.22], [0.27, 0.55, 9.13]], "Si": [[0.38, 7.49, 6.93], [5.73, 5.75, 5.67], [0.38, 6.96, 2.01], [9.63, 8.83, 11.15], [0.22, 5.11, 10.54], [8.67, 8.25, 7.16], [4.08, 7.01, 8.59], [1.34, 6.91, 9.31], [5.15, 3.61, 10.58], [1.03, 8.57, 3.65], [2.08, 1.9, 9.64], [7.91, 3.28, 11.29]], "W": [[7.53, 7.49, 4.72], [11.45, 10.88, 3.43], [9.47, 4.49, 9.74], [4.83, 11.09, 9.66], [3.86, 2.02, 5.62], [6.95, 11.58, 1.85], [10.54, 3.31, 0.38], [3.05, 9.94, 3.27], [7.27, 2.45, 3.5], [3.33, 4.61, 6.47], [7.46, 10.46, 10.86], [8.42, 9.86, 3.59], [6.12, 3.32, 6.29], [1.71, 9.48, 5.92], [2.02, 6.31, 0.26], [10.1, 6.14, 3.54], [2.82, 6.95, 2.76], [1.89, 0.66, 4.6], [4.6, 0.75, 2.95], [7.04, 10.03, 8.38], [4.37, 2.35, 8.45], [0.86, 6.26, 4.77], [2.93, 8.57, 10.4], [4.7, 10.48, 0.71], [5.81, 2.67, 1.31], [10.42, 7.19, 8.98], [2.4, 11.14, 10.43], [6.48, 1.25, 10.7], [4.03, 9.47, 7.75], [10.39, 8.6, 4.71], [8.5, 2.31, 5.89], [7.98, 4.9, 4.84], [10.18, 2.41, 7.93], [7.38, 2.87, 8.74], [5.63, 9.48, 3.29], [2.72, 0.19, 7.64], [11.01, 1.57, 5.26], [2.13, 0.21, 1.58], [3.7, 1.75, 0.01], [1.07, 9.44, 8.67], [5.85, 0.53, 7.3], [9.73, 1.3, 10.42], [4.45, 7.82, 0.99], [2.89, 2.68, 2.63], [3.93, 4.67, 1.14], [8.61, 5.0, 7.36], [5.64, 8.35, 10.23], [4.13, 10.9, 5.39], [6.63, 0.34, 4.69], [5.18, 3.85, 3.83], [5.53, 6.48, 3.11], [1.76, 9.13, 1.15], [11.61, 10.58, 11.25], [6.27, 7.59, 7.36], [10.62, 4.26, 5.74], [0.17, 5.02, 7.84], [9.24, 0.78, 3.45], [10.58, 8.91, 1.9], [0.21, 1.8, 2.37], [9.86, 10.31, 9.16], [0.99, 4.6, 2.35], [1.41, 2.51, 7.21], [8.01, 7.63, 9.64], [6.43, 9.68, 5.88], [1.31, 3.49, 4.72], [9.42, 11.13, 0.94], [10.05, 3.49, 3.26], [0.17, 11.37, 6.89]], "Zr": [[5.94, 5.2, 8.56], [3.97, 7.72, 5.29], [2.73, 4.5, 9.41], [7.75, 4.83, 2.12], [9.9, 6.3, 0.44], [9.04, 11.04, 6.22], [6.57, 5.79, 11.5], [7.51, 8.34, 1.29]]}}, "density": {"method": "The volume that VASP's r²SCAN gave after the learned potential's quench.", "known_error": "Against 31 measured amorphous metals it was 3% high on average, and its root-mean-square error in a change was 9%.", "g_per_cm3": 15.1}}